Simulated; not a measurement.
{"property": "capture of carriers at a defect's level", "host": "monoclinic HfO₂", "formula": "HfO2", "space_group": "P2_1/c", "defect": "Si on a site of Hf next to Ti on a site of Hf", "symbol": "Si_Hf–Ti_Hf", "level": "(+2/+1)", "series": ["Capture at the levels of Si_Hf–Ti_Hf in monoclinic HfO₂", "Capture at the (+2/+1) level of Si_Hf in monoclinic HfO₂, alone and with a neighbouring defect", "Capture at the (+2/+1) level of Ti_Hf in monoclinic HfO₂, alone and with a neighbouring defect"], "method": "Every value is calculated by DFT, and not measured, in our plane-wave PAW DFT code. Each is under its method's name: the screened hybrid HSE06; DD-r²SCAN, which is r²SCAN with a share of 1/ε∞ = 0.22 of unscreened exact exchange; the middle-range hybrid HISS; or plain r²SCAN, whose gap is too narrow. The cell has 144 sites, on r²SCAN's lattice, with one mean-value k-point and smooth cutoffs centred on 510 eV (HSE06 and HISS) and 540 eV (DD-r²SCAN and r²SCAN). Each charge's start came from a search of many sites, shapes and spins in r²SCAN and HSE06, on an earlier build. HSE06 relaxed those starts. To find two states that a downhill path joins, one charge's structure is then given the other charge and relaxed. Each method relaxed both states at those spins, and followed each along the line through the minima, with closed shells kept unpolarised. Lower electronic states were searched for at both minima's structures, and not at the other points. The points take a looser SCF tolerance than the default, which moved a test's energy by under 0.2 meV. Where the carrier leaves its orbital on the defect, the difference of the two curves is extended as a straight line. Levels have Kumagai and Oba's correction (Phys. Rev. B 89, 195205), and count from that method's own band edges. The ions beyond the cell are added, as a second vibration that a point charge displaces, to the relaxation energies, Huang–Rhys factors, light, barriers and cross-sections. Cross-sections follow Alkauskas, Yan and Van de Walle (Phys. Rev. B 90, 075202), on each method's anharmonic curves. All take HSE06's electron–phonon coupling with the bands within 26 meV of the edge, uncorrected for the cell's charge, and a point charge's Sommerfeld factor at HSE06's harmonic mean mass. That analysis is by our own code. There is no spin–orbit coupling, dispersion term, vibrational entropy or narrowing of the gap by vibrations.", "lab_check": {"result": "This kind missed most of the marks that were set before it was compared with measurements. Only its levels passed. The figures are HSE06's, mostly for Si, Ge and GaN, and no gate oxide or silicon nitride was checked.", "levels": "Passed in HSE06 and DD-r²SCAN, and missed in the other two. 55 of 57 were found, and missed by 0.13 eV on average (10% of the gap), and by up to 0.67. DD-r²SCAN's missed by 0.13, HISS's by 0.18 and r²SCAN's by 0.28. Differences within a host missed by 0.14 eV, which is 90% of their mean size, though those over 0.2 eV had the right sign in 93% of pairs. The only three in oxides (Ga₂O₃ and ZnO) were all about 0.4 eV too shallow (34 to 71% of their depth). HSE06's gaps of GaN and AlN are 8% too narrow, and the other hybrids' 5 to 16% too wide. Oxides' gaps may be further off.", "relaxation_energies": "Missed. 20 were too large by 0.17 eV on average (53% of the measured mean), as an offset and not a factor, and the other hybrids' were larger still. In GaN about 0.07 eV of that comes from how the measured ones are defined. Changes within a host were good to 28%, and those over 0.1 eV had the right sign in 96% of pairs. Ten phonon energies were 37% too low, largely as they leave out the ions beyond the cell.", "light": "Missed. All 16 energies were too low, by 0.45 eV on average (17%; DD-r²SCAN's missed by 12% and HISS's by 11%) and by up to 1.3 in ZnO, though changes over 0.2 eV within a host all had the right sign. Ten widths in GaN were within 11% on average, but their order was unreliable.", "cross_sections": "Missed badly. 30 of 44 got a value. The 16 that release under three times their relaxation energy were off by a median factor of 10, and by up to 10⁵. The other 14 were off by a median factor of about 6,000, and by up to 10¹⁰ or more, nearly all too low, as were all 7 at attractive centres.", "barriers": "Missed. The cross-sections' own had a value for only 11, which missed by 0.02 eV on average, or as much as their size. Of the 16 classical barriers on the curves, 8 were under 0.1 eV, and the rest were 0.12 to 2.3 eV. So a high barrier or a small cross-section here doesn't show that the real capture is slow."}, "known_error": "A random sample, of 69 levels of 25 defects, was repeated in HSE06 in a cell about twice as large, at one k-point. In gaps over 2 eV the levels moved by 0.3% of the gap on average, the relaxation energies by 1.5% of their mean and the barriers by 5% of theirs. In narrower gaps those were 1.3%, 7% and 27%, the last mostly in a few cases. Cross-sections typically moved under twofold, but at worst by over 10⁵ (in Ge). By the later, fuller set of those repeats, about one in nine distances between the minima, and one in seven Huang–Rhys factors, moved by 10% or more. Searching 26 crossings in all coordinates changed their barriers by about 20% of their mean, and lowered 5 by over 0.1 eV. In a small cell, VASP's HSE06 repeated 172 sums of the two relaxation energies to 0.3% of their mean in the wider gaps, and to 0.5% in the narrower. In one more it ended in another electronic state, and was 55% higher. A barrier that rests on an extended curve is rough. Searching 61 defects again, with three times the random moves, found a lower state at 7 of their 183 stable charges (4%).", "definitions": "Q is the mass-weighted distance along the straight line from the higher charge's minimum (x = 0) to the lower's (x = 1). A charge's relaxation energy is its energy at the other's structure above its own minimum. Its phonon energy is from the cell's curvature along Q about that minimum, and its Huang–Rhys factor counts the phonons in its relaxation. A barrier on the curves is the least classical energy at which the two states meet, with the carrier at its band's edge. Tunnelling or a crossing off the line can make a real activation energy far lower, and a repulsive centre's field adds to it. Marcus's is (released − λ)²/4λ, for the mean relaxation energy λ, where the two are within twofold. A capture is inverted if it releases more than the final charge's relaxation energy. Light's energies are vertical ones, between the level and that band's edge. They're given where they lie in the gap and both charges keep the carrier on the defect, and don't show that it glows. A width is at half height, for a Gaussian. It takes one vibration along the line for all those in the cell, and so is narrower than they would give wherever soft and stiff ones both take part. A cross-section is for direct capture by many phonons alone, into one final structure, and is the coefficient over √(3kT/m), with the density-of-states mass. It leaves out capture through excited or hydrogen-like states, other vibrations, Auger capture and light, so a real one can be far larger. The carrier is taken to be in its band, though many oxides trap holes by themselves. A host's atom between the sites, with an empty site beside it, has sometimes just swung aside by about 1 Å, with its bonds whole. A small v is a vacancy.", "notes_with_values_in_HSE06_unless_they_name_another_method": ["In this host HSE06 traps a hole with no defect, about 0.11 eV from its band's edge. So a defect binds one only by as much as its level is deeper than that.", "Some of these results are doubtful; see the notes after them."], "band_gap_eV": {"HSE06": 5.72, "DD-r²SCAN": 6.58, "HISS": 6.58, "r²SCAN": 4.59}, "level_above_valence_band_eV": {"HSE06": 0.32, "DD-r²SCAN": 0.83, "HISS": 0.9, "r²SCAN": -0.28}, "distance_between_the_minima_u½Å": {"HSE06": 3.78, "DD-r²SCAN": 4.45, "HISS": 4.9, "r²SCAN": 3.11}, "longest_move_of_an_atom_Å": {"HSE06": 0.47, "DD-r²SCAN": 0.54, "HISS": 0.6, "r²SCAN": 0.37}, "part_of_each_relaxation_energy_from_ions_beyond_the_cell_eV": 0.28, "states": [{"charge": 2, "net_spin_μB": 2, "structure_in_HSE06": "One Ti lies on a 7-fold site of Hf, with 6 O at 1.80 to 2.30 Å. One Si lies 0.44 Å from a 7-fold site of Hf, with 6 O at 1.75 to 2.02 Å. Those two atoms are 4.30 Å apart.", "relaxation_is_a_rough_one_from_an_extended_curve_in": "HSE06, DD-r²SCAN, HISS and r²SCAN", "relaxation_energy_eV": {"HSE06": 1.44, "DD-r²SCAN": 1.67, "HISS": 1.83, "r²SCAN": 0.68}, "phonon_energy_meV": {"HSE06": 44, "DD-r²SCAN": 44, "HISS": 45, "r²SCAN": 29}, "Huang_Rhys_factor": {"HSE06": 29.0, "DD-r²SCAN": 35.0, "HISS": 38.0, "r²SCAN": 17.0}}, {"charge": 1, "net_spin_μB": 1, "structure_in_HSE06": "One Ti lies on a 7-fold site of Hf, with 6 O at 1.80 to 2.27 Å. One Si lies 0.37 Å from a 7-fold site of Hf, with 5 O at 1.70 to 1.88 Å. Those two atoms are 4.39 Å apart.", "relaxation_energy_eV": {"HSE06": 1.49, "DD-r²SCAN": 1.55, "HISS": 1.7, "r²SCAN": 0.93}, "phonon_energy_meV": {"HSE06": 36, "DD-r²SCAN": 37, "HISS": 39, "r²SCAN": 32}, "Huang_Rhys_factor": {"HSE06": 36.0, "DD-r²SCAN": 38.0, "HISS": 40.0, "r²SCAN": 24.0}}], "electron_capture": {"reaction": "Si_Hf–Ti_Hf(+2) + e⁻ → Si_Hf–Ti_Hf(+1)", "centre": "attractive", "energy_released_eV": {"HSE06": 5.4, "DD-r²SCAN": 5.75, "HISS": 5.68, "r²SCAN": 4.86}, "barrier_rests_on_an_extended_curve_in": "HSE06, DD-r²SCAN, HISS and r²SCAN", "barrier_on_the_curves_eV": {"HSE06": "over 2.5", "DD-r²SCAN": "over 2.5", "HISS": "over 2.5", "r²SCAN": "over 2.5"}, "Marcus's_barrier_eV": {"HSE06": "over 2.5", "DD-r²SCAN": "over 2.5", "HISS": 2.17, "r²SCAN": "over 2.5"}, "emitted_light_eV": {"HSE06": 3.91, "DD-r²SCAN": 4.2, "HISS": 3.98, "r²SCAN": 3.93}, "its_width_at_0_K_eV": {"HSE06": 0.46, "DD-r²SCAN": 0.42, "HISS": 0.45, "r²SCAN": 0.42}, "doubts_on_the_cross_section": "In HSE06 the capture releases over three times its relaxation energy, where one vibration gives far too little, and other routes usually take over. The coupling along the line is very weak, as it is where symmetry forbids it, so other vibrations, or a band just past the edge, may carry the capture. An attractive centre often captures much faster through its hydrogen-like states.", "direct_multiphonon_cross_section_at_300_K_cm²": {"HSE06": "under 1e-24", "DD-r²SCAN": "under 1e-24", "HISS": "under 1e-24", "r²SCAN": "under 1e-24"}, "in_HSE06": {"coupling_eV_per_u½Å": 0.0013, "coupling_taken_at": "Si_Hf–Ti_Hf(+2)", "Sommerfeld_factor_at_300_K": 21.0}}, "hole_capture": {"reaction": "Si_Hf–Ti_Hf(+1) + h⁺ → Si_Hf–Ti_Hf(+2)", "centre": "repulsive", "energy_released_eV": {"HSE06": 0.32, "DD-r²SCAN": 0.83, "HISS": 0.9, "r²SCAN": -0.28}, "barrier_rests_on_an_extended_curve_in": "HSE06, DD-r²SCAN and r²SCAN", "Marcus's_barrier_eV": {"HSE06": 0.22, "DD-r²SCAN": 0.09, "HISS": 0.11, "r²SCAN": 0.36}, "absorbed_light_that_frees_the_carrier_eV": {"HSE06": 1.81, "DD-r²SCAN": 2.38, "HISS": 2.6, "r²SCAN": 0.66}, "direct_multiphonon_cross_section_at_300_K_cm²": {"HSE06": 2.1e-21, "DD-r²SCAN": 4.3e-19, "HISS": 2.9e-20, "r²SCAN": 1.9e-23}, "its_range_among_the_hybrids_in_decades": 2.3, "in_HSE06": {"coupling_eV_per_u½Å": 0.044, "coupling_taken_at": "Si_Hf–Ti_Hf(+2)", "Sommerfeld_factor_at_300_K": 0.0014, "coefficient_at_300_K_cm³_per_s": 1.4e-14, "cross_section_cm²": {"150 K": "under 1e-24", "450 K": 1.1e-19}, "its_activation_energy_near_300_K_eV": 0.29}}, "agreement_between_methods": {"the_level_lies": {"in the gap's lower half": "HSE06, DD-r²SCAN and HISS", "outside the gap": "r²SCAN"}, "the_lower_barrier_on_the_curves_is": {"the hole's": "HSE06, DD-r²SCAN, HISS and r²SCAN"}, "the_electron's_capture_is": {"inverted": "HSE06, DD-r²SCAN, HISS and r²SCAN"}, "the_hole's_capture_is": {"not inverted": "HSE06, DD-r²SCAN, HISS and r²SCAN"}, "range_of_λ_among_the_hybrids_as_percent_of_its_mean": 18}, "atoms_in_HSE06": {"orbital_that_takes_the_carrier": "By Löwdin's projections at x = 0.5 and one k-point, which can make like atoms differ, it has 60% on O9 (mostly p) and 10% on O1 (mostly p), and 4% on the half of the atoms that is furthest from the defect.", "bonds_and_near_distances_that_change_most_Å_from_+2_to_+1": ["O5–Si1 1.804 → 2.535", "O9–Si1 2.021 → 1.700", "Hf3–O9 2.377 → 2.175", "O5–Hf1 2.336 → 2.157", "Hf2–O9 2.334 → 2.184", "Hf1–O3 2.355 → 2.500"], "columns": "atom | place at x = 0, in Å from the defect's middle | move to x = 1, in Å | moments at x = 0 and 1, in μB | Bader charges likewise", "nearest_atoms": ["Ti1 | 0.29 -1.48 -1.53 | 0.00 -0.01 -0.01 | 0.00 0.00 | 2.40 2.40", "Si1 | -0.29 1.48 1.53 | 0.26 0.34 -0.21 | 0.01 0.01 | 3.29 3.29", "O1 | 1.23 0.62 1.41 | 0.04 0.03 -0.01 | 0.06 0.01 | -1.47 -1.49", "O2 | 0.39 2.22 2.98 | 0.08 0.08 -0.06 | 0.01 0.00 | -1.47 -1.49", "O3 | -1.03 0.85 0.04 | 0.10 0.09 0.04 | 0.32 0.45 | -1.30 -1.21", "O4 | 1.30 -2.81 -2.21 | 0.00 -0.01 0.00 | 0.00 0.00 | -1.25 -1.25", "O5 | -1.24 0.18 2.36 | -0.20 -0.18 0.05 | 0.01 0.01 | -1.50 -1.37", "O6 | -1.66 2.65 1.94 | 0.06 0.03 0.00 | 0.02 0.00 | -1.49 -1.49", "O7 | 1.76 -0.32 -1.22 | 0.00 0.00 0.00 | 0.00 0.00 | -1.28 -1.29", "O8 | 0.86 -2.00 0.32 | 0.01 0.00 0.00 | 0.00 0.00 | -1.31 -1.31", "O9 | 0.68 2.94 0.53 | 0.05 0.14 -0.06 | 0.82 0.00 | -0.87 -1.53", "O10 | -0.52 -0.01 -2.74 | -0.01 0.00 0.01 | 0.00 0.00 | -1.38 -1.38", "O11 | -1.34 -2.32 -0.58 | 0.01 0.02 0.00 | 0.00 0.00 | -1.38 -1.38", "O12 | -0.98 -2.48 -3.16 | 0.01 0.01 0.01 | 0.00 0.00 | -1.38 -1.38", "O13 | -1.61 2.84 -0.71 | 0.00 -0.01 0.01 | 0.56 0.44 | -0.98 -1.07", "Hf1 | -2.49 -0.87 0.69 | 0.00 -0.01 0.06 | 0.01 0.01 | 2.78 2.78", "Hf2 | 0.11 3.84 -1.55 | 0.01 -0.04 0.05 | 0.01 0.01 | 2.77 2.78", "O14 | 1.29 2.31 -2.15 | 0.02 0.01 -0.05 | 0.03 0.00 | -1.34 -1.35", "Hf3 | 2.65 4.26 0.72 | -0.09 -0.03 -0.01 | 0.00 0.00 | 2.77 2.79", "O15 | 1.38 5.65 1.45 | 0.02 0.08 -0.01 | 0.02 0.00 | -1.35 -1.36"]}, "curves_in_HSE06": {"columns": "x | Q in u½Å | the cell's energy in eV above its own minimum, of Si_Hf–Ti_Hf(+2) | of Si_Hf–Ti_Hf(+1). Brackets mark a point that the curve leaves out, as one charge's electrons are changing their state there or before it, and a dash one that wasn't obtained.", "points": ["-0.58 | -2.19 | 2.685 | –", "-0.47 | -1.78 | 1.462 | –", "-0.34 | -1.29 | 0.620 | –", "-0.28 | -1.05 | 0.364 | (1.883)", "0.00 | 0.00 | 0.000 | 1.206", "0.25 | 0.95 | 0.138 | 0.752", "0.50 | 1.89 | 0.393 | 0.394", "0.75 | 2.84 | (0.567) | 0.118", "1.00 | 3.78 | (0.520) | 0.000", "1.29 | 4.86 | (0.726) | 0.221", "1.46 | 5.51 | (1.123) | 0.631", "1.65 | 6.25 | (1.912) | 1.434", "1.84 | 6.97 | (3.102) | 2.639"]}, "host_crystal": {"primitive_cell_Å": ["5.1136 0.0000 -0.0068", "0.0000 5.1816 0.0000", "-0.8647 0.0000 5.2237"], "supercell_matrix": [[-1, 2, -1], [1, 2, 1], [2, -1, -1]], "nearest_image_Å": 12.4, "means_over_directions_in_r²SCAN": {"optical_permittivity": 4.55, "static_permittivity": 17.6, "mean_longitudinal_optical_phonon_meV": 83}, "masses_of_one_band_and_valley_in_HSE06": {"electron": {"density_of_states": 1.6, "harmonic_mean": 1.3}, "hole": {"density_of_states": 3.1, "harmonic_mean": 2.7}}}, "notes_on_the_results": {"notes_with_values_in_HSE06_unless_they_name_another_method": ["The search for starts, in HSE06 or r²SCAN, met a state well under its own lowest Si_Hf–Ti_Hf(+2), at this charge or another, in which the host had rearranged further or another defect had formed. That state wasn't taken as a start.", "The search for starts, in HSE06 or r²SCAN, met a state well under its own lowest Si_Hf–Ti_Hf(+1), at this charge or another, in which the host had rearranged further or another defect had formed. That state wasn't taken as a start.", "In r²SCAN the level lies outside the gap, so one of the two charges would give up its carrier to a band.", "With no defect, this host traps two holes in HSE06 as an O–O bond, and this level is little deeper than that, if at all. "]}, "run_times": ["HSE06 relaxation and search for lower electronic states in our DFT code, 3 runs (144 atoms): 35 to 51 s each on one H100.", "HSE06 in our DFT code: both charges' relaxations, the points of both curves, and the searches for lower electronic states (144 atoms): 315 s on one H100.", "HSE06 relaxation of the perfect supercell, and band edges in the primitive cell, in our DFT code (144 atoms): 19 s on one H200.", "HSE06 electron–phonon couplings with the band edges in our DFT code (144 atoms): 124 s on one H100.", "DD-r²SCAN in our DFT code: both charges' relaxations, the points of both curves, and the searches for lower electronic states (144 atoms): 512 s on one H100.", "DD-r²SCAN relaxation of the perfect supercell, and band edges in the primitive cell, in our DFT code (144 atoms): 17 s on one H200.", "HISS in our DFT code: both charges' relaxations, the points of both curves, and the searches for lower electronic states (144 atoms): 503 s on one H100.", "HISS relaxation of the perfect supercell, and band edges in the primitive cell, in our DFT code (144 atoms): 49 s on one H200.", "r²SCAN in our DFT code: both charges' relaxations, the points of both curves, and the searches for lower electronic states (144 atoms): 1,625 s on 32 vCPUs (Intel Xeon 6975P-C).", "r²SCAN relaxation of the perfect supercell, and band edges in the primitive cell, in our DFT code (144 atoms): 20 s on 32 vCPUs (AMD EPYC)."]}